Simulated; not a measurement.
{"formula": "C4H4N6O7", "space_group": "P-1", "property": "spin–orbit splittings at the band edges", "method": {"name": "r²SCAN with spin–orbit coupling", "program": "dft", "known_error": "In our tests on 11 semiconductors with no atom heavier than tellurium, r²SCAN's split-off energies were typically 5% under the measured ones (in Carrier and Wei, arXiv:cond-mat/0403409), while its gaps are usually too narrow, and its spin splittings have had only one test against measurement (Sakano et al., arXiv:1205.3005)."}, "notes": ["The bands, and so the gap, were made self-consistent with spin–orbit coupling, with no atom moved.", "The crystal has an inversion, which with time reversal keeps every level twofold, so no band's spins are split.", "Coordinates of k are in the reciprocal axes of the conventional cell.", "The remaining notes are on the crystal's structure and ground state.", "In a crystal of molecules, the gap in r²SCAN+rVV10 was typically 35 to 45% narrower than by G₀W₀ in our tests."], "values": {"r²SCAN_gap_without_the_coupling_eV": 2.75, "r²SCAN_gap_with_the_coupling_eV": 2.75, "valence_top_at": "zone-boundary point k = (0.5, 0, 0.5)", "conduction_bottom_at": "zone-boundary point k = (0.5, 0, 0.5)", "valence_spin_splitting_meV": 0, "valence_spin_splitting_coefficient_α_eV_Å": 0, "conduction_spin_splitting_meV": 0, "conduction_spin_splitting_coefficient_α_eV_Å": 0}, "structure": {"cell": {"a": 7.351, "b": 7.442, "c": 8.913, "alpha": 70.71, "beta": 78.85, "gamma": 80.66}, "sites": [["C", "2i", 0.0373, 0.2818, 0.3084], ["C", "2i", 0.1774, 0.42, 0.2156], ["C", "2i", 0.2301, 0.5151, 0.3265], ["C", "2i", 0.3649, 0.663, 0.2479], ["H", "2i", 0.1163, 0.5239, 0.1143], ["H", "2i", 0.1055, 0.5887, 0.3784], ["H", "2i", 0.2971, 0.3394, 0.1648], ["H", "2i", 0.2902, 0.4086, 0.4268], ["O", "2i", 0.0116, 0.761, 0.5474], ["O", "2i", 0.148, 0.8628, 0.0925], ["O", "2i", 0.3095, 0.3413, 0.7738], ["O", "2i", 0.3367, 0.9566, 0.3031], ["O", "2i", 0.4073, 0.6946, 0.4898], ["O", "2i", 0.4144, 0.5536, 0.8438], ["O", "2i", 0.4364, 0.8454, 0.977], ["N", "2i", 0.0293, 0.7927, 0.7943], ["N", "2i", 0.1454, 0.9095, 0.7245], ["N", "2i", 0.2517, 0.0146, 0.6735], ["N", "2i", 0.3118, 0.8046, 0.0896], ["N", "2i", 0.3704, 0.7854, 0.3571], ["N", "2i", 0.4323, 0.4186, 0.7926]], "relaxed_in": "r²SCAN+rVV10", "starting_structure": "a measured one from the Crystallography Open Database"}, "ground_state": {"method": "r²SCAN+rVV10", "program": "dft", "energy_above_hull_meV_per_atom": 731, "magnetic_order": "none"}, "notes_on_the_results": {"notes": ["Without the coupling, neither edge is a threefold level that lies clear of the other bands, so no split-off energy is given."]}, "run_times": {"this_property": ["r²SCAN single point, 2 runs (42 atoms): 9 s (3×3×3 k-mesh) and 26 s (100 k-points) on 16 vCPUs (Intel Xeon).", "r²SCAN single point with band energies, 3 runs (42 atoms, 3×3×3 k-mesh): from 12 s (bands at 15 k-points) to 31 s (bands at 93 k-points) on 16 vCPUs (Intel Xeon), summing to 59 s.", "r²SCAN+SOC single point with band energies (42 atoms, 3×3×3 k-mesh, with a search for the band edges over many further k-points): 47 s on 16 vCPUs (Intel Xeon).", "Together these used 38 vCPU-minutes."]}}